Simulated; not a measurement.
{"material": "amorphous Ta₈₄Ge₁₆ oxide", "family": "optical oxide films and glasses", "design": {"base": "Ta", "second": "Ge", "second_percent": 16, "third": null, "third_percent": 0, "fourth": null, "fourth_percent": 0}, "nominal_atomic_percent": {"Ge": 4.68, "O": 70.76, "Ta": 24.56}, "method": "One cell of this glass, which learned potentials quenched from the melt and DFT then relaxed. One cell's values scatter about the glass's. Springs kept the hot anions from pairing. So fast a quench leaves more disorder than a real glass has, and the composition may really crystallise or unmix. VASP then calculated the cells in r²SCAN+rVV10 at one k-point, without spin. A cell counts as relaxed if no force is over 0.15 eV/Å. A learned potential proposes how the ions follow a strain or a field, and directions in which it slides are pinned. That can leave one cell's modulus a fifth too high. The moduli are Voigt's averages, an upper bound. Neighbours are counted within 1.32 times the cation's usual distance to its three nearest anions, and their means are over the cations. The mean bond length averages each kind of bond's median. The formation energy is from the elements' crystals and molecules, whose runs had their own cutoff and k-meshes, with no correction. The electrons' responses are plain r²SCAN's. The spectrum is of independent electrons on a finer mesh, with the empty bands raised by HSE06's shift. Tauc's line is fitted where α is 30,000 to 200,000 per cm, and no gap is given where it ends well below the cells' lowest transitions. The index is at 633 nm, from ε∞ in a finite field, with that spectrum's dispersion.", "check_against_measurements": {"summary": "Against measurements on dense films and bulk glasses of oxides and oxynitrides, this method's mean error, and its root-mean-square error in a change, were: density 1% low and 5% (45 cases); Young's modulus 18% low and 21% (29 cases); index 1% high and 3% (34 cases); dielectric constant κ 3% low and 37% (76 cases); Tauc gap 13% low and 23% (31 cases, and 1 with no value). Over amorphous materials of all sorts, they were 1% high and 2% for 50 bond lengths, and 1% high and 13% for 53 coordination numbers. No formation energy or thermal conductivity was compared.", "properties": {"density": {"bar": "met", "least_change_taken_as_resolved": "12%"}, "Young's modulus": {"bar": "missed, with an error in a change of 21% (23% among films), against a bar of 11% and 64% for predicting no change", "least_change_taken_as_resolved": "26%"}, "refractive index": {"bar": "missed, with an error in a change of 4.1% among films, against a bar of 3.5% and 19% for predicting no change", "least_change_taken_as_resolved": "7%"}, "dielectric constant κ": {"bar": "missed, with an error in a change of 37% (45% among films), against a bar of 15% and 90% for predicting no change", "least_change_taken_as_resolved": "57%"}, "Tauc gap": {"bar": "missed, with an error in a change of 23%, against a bar of 9% and 39% for predicting no change", "least_change_taken_as_resolved": "26%"}, "mean bond length": {"bar": "missed, with an error in a change of 2.7% among films, against a bar of 2% and 22% for predicting no change", "least_change_taken_as_resolved": "4%"}, "mean coordination number": {"bar": "missed, with an error in a change of 13% (15% among films), against a bar of 10% and 69% for predicting no change", "least_change_taken_as_resolved": "17%"}}}, "atoms_in_the_cell": {"Ge": 5, "O": 70, "Ta": 24}, "density_g_per_cm3": 6.569, "youngs_modulus_gpa": 69.803, "mean_coordination": 5.207, "mean_bond_length_angstrom": 1.915, "formation_energy_ev_per_atom": -2.782, "static_dielectric_constant": 14.753, "refractive_index": 1.987, "tauc_gap_ev": 4.608, "bulk_modulus_gpa": 45.709, "shear_modulus_gpa": 28.022, "electronic_dielectric_constant": 3.797, "hse06_gap_between_levels_at_gamma_ev": 4.638, "failures": [], "structure_from_the_learned_potential": {"cubic_cell_side_angstrom": 11.433, "positions_angstrom": {"Ge": [[3.403, 6.44, 7.234], [8.813, 10.701, 0.628], [7.302, 10.184, 6.716], [3.417, 3.754, 3.515], [0.39, 6.23, 11.078]], "O": [[3.411, 2.28, 2.519], [0.4, 4.432, 10.873], [5.487, 10.375, 6.498], [1.258, 0.086, 3.592], [1.381, 9.12, 10.636], [1.833, 6.21, 10.094], [4.291, 6.027, 5.757], [11.209, 4.283, 3.5], [3.472, 5.251, 8.467], [3.138, 8.279, 1.262], [9.716, 10.645, 2.22], [9.115, 8.899, 9.153], [0.391, 11.003, 9.119], [5.88, 8.101, 4.871], [6.06, 9.69, 8.881], [5.656, 8.371, 11.266], [2.565, 5.1, 2.732], [2.86, 0.916, 5.467], [0.37, 6.436, 1.414], [9.838, 5.908, 8.644], [7.724, 10.987, 10.338], [6.334, 4.124, 0.518], [6.289, 2.707, 5.545], [11.29, 1.4, 0.792], [2.883, 10.029, 6.777], [0.823, 10.002, 1.752], [10.517, 1.57, 3.46], [9.438, 3.401, 0.217], [8.034, 2.785, 7.879], [8.011, 9.142, 0.504], [3.553, 3.699, 10.576], [0.242, 8.639, 8.058], [10.271, 10.399, 11.101], [3.43, 10.578, 9.399], [8.242, 11.317, 7.614], [7.206, 2.296, 10.475], [7.104, 5.387, 4.438], [6.307, 2.236, 2.472], [8.262, 3.799, 2.502], [7.345, 7.187, 9.416], [1.3, 2.297, 10.036], [10.475, 3.383, 8.925], [1.544, 3.743, 7.826], [4.186, 10.61, 1.424], [6.222, 9.497, 2.641], [0.355, 2.136, 5.86], [5.217, 0.337, 3.681], [10.753, 7.489, 10.644], [1.775, 6.766, 6.74], [8.232, 0.922, 1.096], [10.319, 4.319, 6.19], [5.012, 1.61, 0.193], [2.454, 1.216, 7.957], [8.645, 2.871, 4.831], [7.454, 10.529, 4.988], [5.804, 3.984, 8.925], [9.989, 7.434, 6.437], [4.137, 7.855, 7.971], [5.044, 4.345, 3.66], [9.668, 1.292, 9.843], [0.712, 9.53, 5.393], [7.603, 8.509, 6.916], [7.823, 5.513, 7.198], [5.147, 6.984, 2.563], [2.265, 0.267, 0.029], [5.98, 1.231, 8.363], [4.087, 2.97, 7.0], [3.69, 9.719, 4.209], [2.463, 3.614, 4.929], [0.604, 6.964, 4.368]], "Ta": [[4.278, 9.707, 7.974], [7.957, 1.027, 9.123], [2.225, 2.455, 6.509], [2.262, 10.65, 4.975], [11.248, 0.254, 2.292], [0.332, 7.938, 6.326], [0.832, 5.742, 3.064], [5.724, 10.066, 4.356], [4.973, 8.593, 1.507], [5.512, 6.386, 4.341], [5.881, 2.801, 7.411], [4.712, 1.048, 1.986], [10.86, 2.583, 10.649], [1.919, 0.435, 9.556], [2.227, 9.885, 0.64], [7.014, 3.487, 3.96], [7.832, 2.758, 0.98], [10.529, 2.965, 4.733], [2.117, 4.352, 9.524], [8.531, 7.122, 7.849], [5.425, 3.247, 10.636], [10.969, 9.22, 9.787], [7.25, 8.918, 10.148], [9.347, 4.282, 7.744]]}}, "structure_relaxed_by_dft": {"cubic_cell_side_angstrom": 11.377, "positions_angstrom": {"Ge": [[3.396, 6.416, 7.194], [8.751, 10.638, 0.631], [7.11, 10.09, 6.867], [3.391, 3.739, 3.499], [0.347, 6.241, 11.003]], "O": [[3.361, 2.288, 2.477], [0.369, 4.441, 10.797], [5.326, 10.355, 6.446], [1.388, 0.067, 3.455], [1.385, 9.053, 10.549], [1.803, 6.223, 10.026], [4.253, 6.004, 5.7], [11.194, 4.223, 3.462], [3.479, 5.234, 8.437], [3.134, 8.198, 1.302], [9.656, 10.562, 2.22], [9.058, 8.876, 9.059], [0.419, 11.019, 9.101], [5.859, 8.057, 4.816], [6.16, 9.695, 8.639], [5.568, 8.421, 11.093], [2.579, 5.109, 2.724], [2.855, 0.888, 5.495], [0.349, 6.418, 1.387], [9.816, 5.849, 8.594], [7.64, 10.929, 10.332], [6.298, 4.123, 0.555], [6.281, 2.658, 5.526], [11.202, 1.398, 0.781], [2.759, 9.94, 6.812], [0.78, 9.829, 1.733], [10.556, 1.485, 3.461], [9.379, 3.435, 0.185], [7.994, 2.757, 7.872], [7.988, 9.038, 0.482], [3.534, 3.742, 10.582], [0.208, 8.678, 7.966], [10.212, 10.376, 11.039], [3.474, 10.526, 9.472], [8.169, 11.274, 7.589], [7.167, 2.297, 10.453], [7.103, 5.344, 4.422], [6.254, 2.217, 2.45], [8.28, 3.734, 2.53], [7.314, 7.131, 9.362], [1.324, 2.319, 10.036], [10.462, 3.311, 8.84], [1.532, 3.748, 7.791], [4.169, 10.518, 1.387], [6.217, 9.465, 2.6], [0.361, 2.073, 5.884], [5.132, 0.334, 3.655], [10.653, 7.496, 10.554], [1.758, 6.776, 6.752], [8.18, 0.915, 1.124], [10.336, 4.313, 6.126], [4.95, 1.593, 0.15], [2.545, 1.252, 8.006], [8.635, 2.795, 4.839], [7.359, 10.465, 5.097], [5.787, 4.026, 8.898], [9.94, 7.371, 6.376], [4.163, 7.819, 7.939], [5.035, 4.298, 3.654], [9.602, 1.29, 9.816], [0.645, 9.531, 5.299], [7.538, 8.405, 6.833], [7.792, 5.441, 7.14], [5.203, 6.927, 2.492], [2.214, 0.264, 0.138], [5.889, 1.27, 8.371], [4.08, 3.013, 6.932], [3.675, 9.615, 4.238], [2.414, 3.588, 4.903], [0.621, 6.945, 4.36]], "Ta": [[4.19, 9.678, 7.946], [7.904, 1.033, 9.087], [2.218, 2.446, 6.508], [2.245, 10.592, 4.938], [11.223, 0.192, 2.237], [0.323, 7.919, 6.238], [0.827, 5.726, 3.04], [5.706, 10.02, 4.344], [4.981, 8.556, 1.461], [5.507, 6.339, 4.289], [5.867, 2.831, 7.39], [4.668, 1.047, 1.956], [10.81, 2.586, 10.606], [1.965, 0.459, 9.585], [2.219, 9.781, 0.647], [6.995, 3.448, 3.955], [7.801, 2.75, 0.98], [10.512, 2.909, 4.705], [2.107, 4.36, 9.495], [8.487, 7.071, 7.782], [5.392, 3.26, 10.594], [10.921, 9.223, 9.695], [7.232, 8.869, 10.083], [9.344, 4.241, 7.674]]}}, "run_times": ["melt and quench on the learned potential PET-MAD-S 1.6 (with VASP's single points, to correct its pressure), 6 runs (96 to 99 atoms): 6,689 to 11,452 s each on 4 vCPUs (AMD EPYC).", "r²SCAN+rVV10 relaxation in VASP, 6 runs (96 to 99 atoms): 842 to 6,859 s each on 16 vCPUs (AMD EPYC, Intel Xeon).", "r²SCAN response to a field in VASP, 4 runs (96 to 99 atoms): 2,569 to 4,632 s each on 16 vCPUs (AMD EPYC).", "r²SCAN+rVV10 force constants in VASP, 4 runs (96 to 99 atoms): 1,032 to 2,381 s each on 16 vCPUs (AMD EPYC, Intel Xeon).", "r²SCAN+rVV10 elastic constants in VASP, 6 runs (96 to 99 atoms): 1,459 to 3,441 s each on 16 vCPUs (AMD EPYC).", "HSE06 levels in VASP, 4 runs (96 to 99 atoms): 223 to 355 s each on 16 vCPUs (AMD EPYC, Intel Xeon).", "r²SCAN optical spectrum in VASP, 4 runs (96 to 99 atoms): 600 to 1,031 s each on 16 vCPUs (Intel Xeon).", "r²SCAN response to a field in VASP (again, by damped steps, as the Born charges had missed their sum rule), 2 runs (96 to 99 atoms): 2,275 to 2,543 s each on 16 vCPUs (Intel Xeon)."]}